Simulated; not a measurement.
{"formula": "Fe3Co3Ni2", "space_group": "Immm", "property": "Bader charges", "method": {"name": "r²SCAN, with Bader's analysis of the density", "program": "our DFT code", "known_error": "In our tests on over 100 crystals, our DFT code's and VASP's mean charges of an element differed by 0.01 e in the median, and by about 0.3 e at most, in perchlorates, where our DFT code's match a calculation with all the electrons."}, "notes": ["Sites are numbered by element in the order of the structure's list, and are given only where an element's atoms differ by 0.05 e or more.", "A Bader charge is not an oxidation state: in a salt it's usually smaller, and in an alloy it also counts how the atoms share the space.", "Our own script averages the atoms' charges, and gives any maximum of the density on a bond between two like atoms of a non-metal or metalloid to those atoms.", "Electrons between the atoms, as in an electride, count as an atom's unless the density has a maximum there.", "The remaining notes are on the crystal's structure and ground state.", "r²SCAN puts the magnetic metals Cr, Fe and Co too low in energy beside many of their compounds, so one that has been made can seem unstable, most of all where that element is among its competing phases.", "r²SCAN can give a metal moments that are too large, or that the real one lacks, and can choose the wrong order."], "structure": {"cell": {"a": 2.901, "b": 3.95, "c": 15.655}, "sites": [["Fe", "2a", 0, 0, 0], ["Fe", "4j", 0.5, 0, 0.3724], ["Co", "2c", 0.5, 0.5, 0], ["Co", "4j", 0.5, 0, 0.126], ["Ni", "4i", 0, 0, 0.2509]], "relaxed_in": "r²SCAN", "starting_structure": "a calculated one from the Alexandria database"}, "values": {"mean_charges_e": {"Fe": 0.31, "Co": -0.17, "Ni": -0.22}, "charges_of_unlike_sites_e": {"Fe1": 0.27, "Fe2": 0.34, "Co1": -0.25, "Co2": -0.13}, "mean_basin_volumes_Å3": {"Fe": 10.7, "Co": 11.6, "Ni": 11.4}}, "ground_state": {"method": "r²SCAN", "program": "our DFT code", "energy_above_hull_meV_per_atom": 38, "magnetic_order": "ferromagnetic"}, "run_times": {"this_property": ["Our DFT code, r²SCAN single point with Bader charges (8 atoms, 1,200 k-points, spin-polarised): 50 s on 16 vCPUs (AMD EPYC)."]}}